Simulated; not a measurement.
{"formula": "Cr5B2As", "space_group": "I4/mcm", "property": "electric field gradients and quadrupole couplings", "method": {"name": "r²SCAN", "program": "dft", "known_error": "In our tests on 74 crystals, none a known magnet or with a U, 83 quadrupole couplings lay typically 10% from the measured ones, but small ones can be far off, and in four salts with nearly degenerate d orbitals Fe's Mössbauer splittings were mostly 1.6 to 3 times too large."}, "notes": ["The gradients are for atoms at rest. Vzz is the tensor's principal value of largest size. A coupling is the size of eQVzz/h, for the isotope's tabulated quadrupole moment Q (Stone, IAEA, INDC(NDS)-0833, 2021). A site's number counts its element's sites in the structure's order.", "The gradients are those of the magnetic state, whose order, uneven filling of the orbitals or slight distortion can give a site a gradient or an asymmetry that the structure's symmetry forbids. Where it makes a site's atoms differ, the largest is given. An NQR line leaves out the hyperfine field of that order, which would split it.", "The remaining notes are on the crystal's structure and ground state.", "r²SCAN puts the magnetic metals Cr, Fe and Co too low in energy beside many of their compounds, so one that has been made can seem unstable, most of all where that element is among its competing phases.", "r²SCAN can give a metal moments that are too large, or that the real one lacks, and can choose the wrong order."], "caution": "Some of these results are doubtful; see the notes after them.", "values": {"sites": {"Cr1": {"Vzz_1e21_V_per_m2": 1.63, "asymmetry": 0.0, "isotope": "53Cr", "quadrupole_coupling_size_MHz": 5.9, "highest_NQR_line_MHz": 2.95}, "Cr2": {"Vzz_1e21_V_per_m2": 2.27, "asymmetry": 0.11, "isotope": "53Cr", "quadrupole_coupling_size_MHz": 8.22, "highest_NQR_line_MHz": 4.12}, "B": {"Vzz_1e21_V_per_m2": 0.47, "asymmetry": 0.53, "isotope": "11B", "quadrupole_coupling_size_MHz": 0.458, "highest_NQR_line_MHz": 0.24}, "As": {"Vzz_1e21_V_per_m2": 7.05, "asymmetry": 0.0, "Vzz_axis": "along c (towards a neighbouring Cr)", "isotope": "75As", "quadrupole_coupling_size_MHz": 53.1, "highest_NQR_line_MHz": 26.5}}}, "structure": {"cell": {"a": 5.73, "c": 10.672}, "sites": [["Cr", "4c", 0, 0, 0], ["Cr", "16l", 0.1687, 0.6687, 0.1321], ["B", "8h", 0.3833, 0.8833, 0], ["As", "4a", 0, 0, 0.25]], "relaxed_in": "r²SCAN", "starting_structure": "a calculated one from the Open Quantum Materials Database"}, "ground_state": {"method": "r²SCAN", "program": "dft", "energy_above_hull_meV_per_atom": 107, "magnetic_order": "antiferromagnetic"}, "notes_on_the_results": {"notes": ["By Löwdin's projections, As's p orbital along the axis of Vzz holds 1.19 electrons, and the two across it 1.29 each on average. These counts move charge from anions to cations, so they compare only between sites with like neighbours, and to about 0.03 electron. In our tests an imbalance of under 0.2 electron followed the gradient poorly.", "At Cr1, Cr2 and B, a coarser mesh of k-points may change the gradient by up to a quarter, or by 0.04 × 10²¹ V/m² where it is small."]}, "run_times": {"this_property": ["r²SCAN single point with electric field gradients, 2 runs (32 atoms, spin-polarised): 65 s (150 k-points) and 94 s (294 k-points) on 16 vCPUs (AMD EPYC).", "r²SCAN single point (32 atoms, 300 k-points, spin-polarised): 2.0 min on 16 vCPUs (AMD EPYC).", "Together these used 74 vCPU-minutes."]}}